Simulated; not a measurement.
{"material": "Ru(0001) on ZrN(001) (rock salt structure)", "family": "metal films on conducting carbides and nitrides", "design": {"metal": "Ru(0001)", "substrate": "ZrN(001)"}, "interface": "Ru(0001) on ZrN(001) (rock salt structure)", "metal_structure": "hcp", "model": "A clean film on a clean face, at 0 K. It is strained to a common cell with at least six of its atoms to a layer, and never to a smaller one or a multiple of that, even where the two lattices match, so it usually meets the face at many different sites. The work of adhesion is the work to part them, or twice the metal's surface energy if that is less. The contact angle follows from it by the Young–Dupré equation.", "method": "r²SCAN+rVV10 with PAW at 450 eV, in the DFT code. The learned potential PET-MAD searched for the face's reconstruction and the film's placing, and DFT relaxed the lowest that it found, with the ceramic's lower half held and the film's outer layers rigid. There is no dipole correction. Each material's crystal and surface energy, and an insulator's band edges, were calculated once beforehand, and aren't among this design's timed runs.", "check_against_measurements": {"summary": "The work of adhesion was compared with published wetting, mostly read at second hand (Samsonov 1980, Xiao 1996, Nicholas 1998, Frage 2002, and others). Nearly all is of liquid drops, whose works were divided by 0.78, the median ratio of the liquids' measured tensions to the calculated surface energies. Only six pairs on these crystals were scored, too few for a verdict. Changes between Ag, Cu, Co and Ni on TiN were 0.89 J/m² off, against 1.68 for predicting none. The one change of substrate was 2.7 J/m² off, against a single doubtful angle for Co on ZrN, so the least change is supported only for a change of metal. On TiN and TiC, Ag, Cu, Co and Sn came out 0.5 to 1.2 J/m² too high. Pairs that reacted in the laboratory or were disputed were left out, though some are allowed here, such as Co on TiC. The angle was not scored, and the height is unchecked. Those six are all on the rock salt structure. Two that were found later, Cu on Mo₂C and Ag on Ti₂SnC, were missed by 0.1 and 0.2 J/m². The second was calculated to wet fully, so its value is just twice silver's surface energy. The other structures are unchecked, as are films of Sb, Bi and compounds.", "properties": {"work of adhesion": {"bar": "missed, with an error in a change of 1.30 J/m² where at most 0.45 was allowed, on 4 independent changes where 8 were needed", "least_change_taken_as_resolved": "1.5 J/m²"}}}, "work_of_adhesion_J_per_m2": 3.41, "work_to_part_J_per_m2": 3.41, "work_to_part_before_sides_relax_J_per_m2": 4.99, "work_to_part_by_PET_MAD_J_per_m2": 2.28, "given_back_as_sides_relax_J_per_m2": {"film": 0.75, "ceramic": 0.83}, "contact_angle_degrees": 87, "metal_surface_energy_J_per_m2": 3.24, "ceramic_surface_energy_mean_of_both_faces_J_per_m2": 1.92, "first_layer_above_highest_ceramic_atom_angstrom": 2.37, "first_layer_to_nearest_ceramic_atom": {"Ru–Zr": {"least_angstrom": 2.59, "mean_angstrom": 2.8, "film_atoms": 14, "film_atoms_near_the_least": 11, "near_means_within_angstrom": 0.35}, "Ru–N": {"least_angstrom": 2.11, "mean_angstrom": 2.99, "film_atoms": 14, "film_atoms_near_the_least": 3, "near_means_within_angstrom": 0.35}}, "in_the_top_angstrom_of_a_cell_of_the_bare_face": "1 N and 1 Zr", "area_angstrom2": 83.8, "film_principal_strains": [-0.0197, -0.0297], "angle_as_laid_between_film_shortest_in_plane_bond_and_face_shortest_repeat_degrees": 15.3, "k_mesh": [6, 2, 1], "structure_relaxed_by_PET_MAD": {"cell_angstrom": [[3.237, 3.237, 0.0], [-12.946, 12.946, 0.0], [0.0, 0.0, 27.124]], "elements": ["Zr", "Zr", "Zr", "Zr", "Zr", "Zr", "Zr", "Zr", "N", "N", "N", "N", "N", "N", "N", "N", "Zr", "Zr", "Zr", "Zr", "Zr", "Zr", "Zr", "Zr", "N", "N", "N", "N", "N", "N", "N", "N", "Zr", "Zr", "Zr", "Zr", "Zr", "Zr", "Zr", "Zr", "N", "N", "N", "N", "N", "N", "N", "N", "Zr", "Zr", "Zr", "Zr", "Zr", "Zr", "Zr", "Zr", "N", "N", "N", "N", "N", "N", "N", "N", "Ru", "Ru", "Ru", "Ru", "Ru", "Ru", "Ru", "Ru", "Ru", "Ru", "Ru", "Ru", "Ru", "Ru", "Ru", "Ru", "Ru", "Ru", "Ru", "Ru", "Ru", "Ru", "Ru", "Ru", "Ru", "Ru", "Ru", "Ru", "Ru", "Ru", "Ru", "Ru", "Ru", "Ru", "Ru", "Ru", "Ru", "Ru", "Ru", "Ru", "Ru", "Ru", "Ru", "Ru", "Ru", "Ru", "Ru", "Ru", "Ru", "Ru", "Ru", "Ru", "Ru", "Ru", "Ru", "Ru"], "positions_angstrom": [[-8.092, 11.328, 5.649], [-8.092, 14.564, 5.649], [-4.855, 8.091, 5.649], [-4.855, 11.328, 5.649], [-1.618, 4.854, 5.649], [-1.618, 8.091, 5.649], [1.618, 1.618, 5.649], [1.618, 4.854, 5.649], [-9.709, 12.946, 5.5], [-9.709, 16.182, 5.5], [-6.473, 9.709, 5.5], [-6.473, 12.946, 5.5], [-3.236, 6.472, 5.5], [-3.236, 9.709, 5.5], [0.0, 3.236, 5.5], [0.0, 6.472, 5.5], [-9.71, 9.71, 7.828], [-9.71, 12.946, 7.828], [-6.473, 6.473, 7.828], [-6.473, 9.71, 7.828], [-3.236, 3.236, 7.828], [-3.236, 6.473, 7.828], [0.0, 0.0, 7.828], [-0.0, 3.236, 7.828], [-8.091, 11.328, 7.828], [-11.328, 11.328, 7.828], [-4.855, 8.091, 7.828], [-8.091, 8.091, 7.828], [-1.618, 4.855, 7.828], [-4.855, 4.855, 7.828], [1.618, 1.618, 7.828], [-1.618, 1.618, 7.828], [-8.089, 11.328, 10.113], [-11.323, 11.325, 10.104], [-4.856, 8.094, 10.112], [-8.091, 8.093, 10.124], [-1.613, 4.852, 10.127], [-4.858, 4.86, 10.105], [1.615, 1.624, 10.126], [-1.618, 1.619, 10.138], [-9.708, 12.95, 10.207], [0.006, 0.0, 10.221], [-6.47, 9.712, 10.213], [-9.704, 9.708, 10.205], [-3.232, 6.473, 10.208], [-6.473, 6.478, 10.206], [0.002, 3.237, 10.225], [-3.235, 3.241, 10.22], [-6.476, 12.95, 12.648], [-9.693, 12.938, 12.572], [-3.233, 9.708, 12.64], [-6.468, 9.714, 12.582], [-0.022, 6.505, 12.596], [-3.244, 6.489, 12.577], [3.27, 3.213, 12.598], [0.006, 3.241, 12.679], [-8.09, 11.327, 12.296], [-11.307, 11.31, 12.303], [-4.854, 8.092, 12.296], [-8.086, 8.098, 12.359], [-1.611, 4.86, 12.374], [-4.871, 4.874, 12.304], [-11.323, 14.572, 12.375], [-1.621, 1.613, 12.302], [-2.52, 2.519, 15.242], [-0.008, 3.221, 15.333], [-4.397, 4.427, 15.153], [-1.79, 5.025, 14.507], [-6.252, 6.258, 15.313], [-3.671, 6.92, 15.264], [-8.085, 8.088, 14.488], [-5.506, 8.762, 15.195], [-9.916, 9.921, 15.315], [-7.411, 10.665, 15.194], [-11.744, 11.777, 15.153], [-9.254, 12.503, 15.263], [-13.655, 13.654, 15.24], [-11.149, 14.384, 14.51], [-2.901, 4.045, 17.235], [-0.384, 4.734, 17.348], [-4.74, 5.862, 17.357], [-2.19, 6.546, 17.293], [-6.621, 7.746, 17.329], [-4.068, 8.42, 17.372], [-8.43, 9.553, 17.331], [-5.896, 10.28, 17.225], [-10.314, 11.436, 17.357], [-7.756, 12.108, 17.372], [-12.131, 13.276, 17.234], [-9.627, 13.986, 17.291], [-1.058, 2.172, 17.388], [-11.442, 15.79, 17.347], [-2.52, 2.557, 19.496], [0.023, 3.25, 19.496], [-4.37, 4.406, 19.496], [-1.827, 5.1, 19.496], [-6.219, 6.256, 19.496], [-3.676, 6.949, 19.496], [-8.068, 8.105, 19.496], [-5.526, 8.799, 19.496], [-9.918, 9.954, 19.496], [-7.375, 10.648, 19.496], [-11.767, 11.804, 19.496], [-9.224, 12.498, 19.496], [-13.617, 13.653, 19.496], [-11.074, 14.347, 19.496], [-2.906, 4.021, 21.624], [-0.362, 4.714, 21.624], [-4.755, 5.87, 21.624], [-2.212, 6.564, 21.624], [-6.604, 7.72, 21.624], [-4.061, 8.413, 21.624], [-8.454, 9.569, 21.624], [-5.911, 10.263, 21.624], [-10.303, 11.419, 21.624], [-7.76, 12.112, 21.624], [-12.153, 13.268, 21.624], [-9.61, 13.962, 21.624], [-1.056, 2.171, 21.624], [-11.459, 15.811, 21.624]]}, "structure_relaxed_by_DFT": {"cell_angstrom": [[3.237, 3.237, 0.0], [-12.946, 12.946, 0.0], [0.0, 0.0, 27.124]], "elements": ["Zr", "Zr", "Zr", "Zr", "Zr", "Zr", "Zr", "Zr", "N", "N", "N", "N", "N", "N", "N", "N", "Zr", "Zr", "Zr", "Zr", "Zr", "Zr", "Zr", "Zr", "N", "N", "N", "N", "N", "N", "N", "N", "Zr", "Zr", "Zr", "Zr", "Zr", "Zr", "Zr", "Zr", "N", "N", "N", "N", "N", "N", "N", "N", "Zr", "Zr", "Zr", "Zr", "Zr", "Zr", "Zr", "Zr", "N", "N", "N", "N", "N", "N", "N", "N", "Ru", "Ru", "Ru", "Ru", "Ru", "Ru", "Ru", "Ru", "Ru", "Ru", "Ru", "Ru", "Ru", "Ru", "Ru", "Ru", "Ru", "Ru", "Ru", "Ru", "Ru", "Ru", "Ru", "Ru", "Ru", "Ru", "Ru", "Ru", "Ru", "Ru", "Ru", "Ru", "Ru", "Ru", "Ru", "Ru", "Ru", "Ru", "Ru", "Ru", "Ru", "Ru", "Ru", "Ru", "Ru", "Ru", "Ru", "Ru", "Ru", "Ru", "Ru", "Ru", "Ru", "Ru", "Ru", "Ru"], "positions_angstrom": [[-8.092, 11.328, 5.649], [-8.092, 14.564, 5.649], [-4.855, 8.091, 5.649], [-4.855, 11.328, 5.649], [-1.618, 4.854, 5.649], [-1.618, 8.091, 5.649], [1.618, 1.618, 5.649], [1.618, 4.854, 5.649], [-9.709, 12.946, 5.5], [-9.709, 16.182, 5.5], [-6.473, 9.709, 5.5], [-6.473, 12.946, 5.5], [-3.236, 6.472, 5.5], [-3.236, 9.709, 5.5], [0.0, 3.236, 5.5], [0.0, 6.472, 5.5], [-9.71, 9.71, 7.828], [-9.71, 12.946, 7.828], [-6.473, 6.473, 7.828], [-6.473, 9.71, 7.828], [-3.236, 3.236, 7.828], [-3.236, 6.473, 7.828], [0.0, 0.0, 7.828], [0.0, 3.236, 7.828], [-8.091, 11.328, 7.828], [-11.328, 11.328, 7.828], [-4.855, 8.091, 7.828], [-8.091, 8.091, 7.828], [-1.618, 4.855, 7.828], [-4.855, 4.855, 7.828], [1.618, 1.618, 7.828], [-1.618, 1.618, 7.828], [-8.095, 11.327, 10.111], [-11.327, 11.322, 10.105], [-4.855, 8.087, 10.11], [-8.094, 8.089, 10.138], [-1.618, 4.849, 10.14], [-4.86, 4.856, 10.105], [1.613, 1.619, 10.14], [-1.621, 1.615, 10.129], [-9.711, 12.944, 10.182], [-0.003, -0.002, 10.201], [-6.475, 9.708, 10.192], [-9.713, 9.71, 10.181], [-3.239, 6.471, 10.182], [-6.473, 6.47, 10.181], [-0.002, 3.234, 10.193], [-3.238, 3.234, 10.201], [-6.486, 12.942, 12.604], [-9.711, 12.936, 12.56], [-3.24, 9.696, 12.6], [-6.478, 9.704, 12.534], [-0.022, 6.483, 12.563], [-3.246, 6.471, 12.561], [3.247, 3.214, 12.564], [-0.011, 3.225, 12.64], [-8.083, 11.308, 12.267], [-11.332, 11.326, 12.28], [-4.874, 8.099, 12.266], [-8.095, 8.088, 12.352], [-1.622, 4.846, 12.381], [-4.856, 4.85, 12.279], [-11.336, 14.561, 12.382], [-1.626, 1.61, 12.278], [-2.499, 2.533, 15.149], [0.013, 3.244, 15.227], [-4.408, 4.46, 15.058], [-1.801, 5.071, 14.524], [-6.247, 6.289, 15.222], [-3.659, 6.941, 15.178], [-8.069, 8.107, 14.457], [-5.492, 8.777, 15.116], [-9.886, 9.928, 15.223], [-7.399, 10.683, 15.117], [-11.716, 11.768, 15.056], [-9.234, 12.516, 15.176], [-13.643, 13.677, 15.15], [-11.106, 14.376, 14.526], [-2.899, 4.042, 17.172], [-0.374, 4.737, 17.264], [-4.741, 5.874, 17.273], [-2.185, 6.553, 17.212], [-6.618, 7.753, 17.256], [-4.056, 8.421, 17.296], [-8.423, 9.558, 17.258], [-5.896, 10.28, 17.18], [-10.302, 11.435, 17.272], [-7.755, 12.12, 17.296], [-12.134, 13.277, 17.171], [-9.623, 13.99, 17.211], [-1.044, 2.185, 17.301], [-11.439, 15.802, 17.264], [-2.515, 2.564, 19.384], [0.028, 3.257, 19.384], [-4.365, 4.413, 19.384], [-1.822, 5.107, 19.384], [-6.214, 6.263, 19.384], [-3.671, 6.956, 19.384], [-8.064, 8.112, 19.384], [-5.521, 8.806, 19.384], [-9.913, 9.962, 19.384], [-7.37, 10.655, 19.384], [-11.762, 11.811, 19.384], [-9.22, 12.505, 19.384], [-13.612, 13.661, 19.384], [-11.069, 14.354, 19.384], [-2.901, 4.028, 21.512], [-0.358, 4.722, 21.512], [-4.75, 5.877, 21.512], [-2.207, 6.571, 21.512], [-6.6, 7.727, 21.512], [-4.057, 8.42, 21.512], [-8.449, 9.576, 21.512], [-5.906, 10.27, 21.512], [-10.298, 11.426, 21.512], [-7.755, 12.119, 21.512], [-12.148, 13.275, 21.512], [-9.605, 13.969, 21.512], [-1.051, 2.178, 21.512], [-11.454, 15.818, 21.512]]}, "run_times": ["search of a film's placings with PET-MAD (120 atoms): 58 s on 16 vCPUs (Intel Xeon).", "r²SCAN+rVV10 relaxation of a slab, 5 runs (56 to 120 atoms): 91 to 790 s each on 16 vCPUs (AMD EPYC, Intel Xeon)."]}